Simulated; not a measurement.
{"formula": "Co2MnSn", "space_group": "Fm-3m", "property": "relaxed structure and ground state", "method": {"name": "BEEF-vdW", "program": "VASP 6.6.1", "in_general": "The crystal is relaxed with density functional theory in VASP, a plane-wave PAW code, using BEEF-vdW, a nonlocal van der Waals functional that was trained on molecules, solids and surfaces, with spin. DFT starts from a learned potential's guess (PET-MAD or PET-OMat) where that lies near the starting structure, and from the starting structure too where the guess goes far. A few collinear magnetic orders are tried wherever a moment survives, and the relaxation keeps the starting symmetry unless such an order lowers it. All this is at 0 K, for perfectly ordered crystals, without zero-point energy, spin–orbit coupling or a Hubbard U. VASP gives the energies, forces and stresses, and our own optimiser moves the atoms and the cell, with the stress corrected for the finite cutoff."}, "values": {"volume_Å3_per_atom": 13.62, "density_g_per_cm3": 8.88, "formation_energy_eV_per_atom": -0.115, "band_gap_eV": 0.0, "magnetic_order": "ferromagnetic", "net_spin_moment_μB_per_formula_unit": 5.08, "largest_atomic_spin_moment_μB": 3.25}, "structure": {"cell": {"a": 6.018}, "sites": [["Co", "8c", 0.25, 0.25, 0.25], ["Mn", "4a", 0, 0, 0], ["Sn", "4b", 0.5, 0.5, 0.5]], "relaxed_in": "BEEF-vdW", "starting_structure": "a measured one from the Crystallography Open Database", "before_relaxation": {"space_group": "Fm-3m", "cell": {"a": 6.01}, "sites": [["Co", "8c", 0.25, 0.25, 0.25], ["Mn", "4a", 0, 0, 0], ["Sn", "4b", 0.5, 0.5, 0.5]]}}, "measured": ["Measured at an unlisted temperature: a = 6.010 Å (Monatshefte für Chemie 107, 977, 1976; COD 1525316). The relaxed volume is 0.4% larger."], "notes_on_the_results": {"notes": ["Relaxed Co₂MnSn: space group Fm-3m, 4 atoms in the primitive cell, 13.62 Å³ per atom, 8.88 g/cm³", "Neighbours: Co has 4 Mn at 2.61 Å, 4 Sn at 2.61 Å and 6 Co at 3.01 Å. Mn has 8 Co at 2.61 Å and 6 Sn at 3.01 Å. Sn has 8 Co at 2.61 Å and 6 Mn at 3.01 Å.", "Formation energy: −0.115 eV per atom, from ferromagnetic hcp Co (space group P6_3/mmc), α-Mn (space group I-43m, taken as ferrimagnetic, unlike the real metal) and grey Sn (space group Fd-3m).", "Magnetism: ferromagnetic, with a net moment of 5.08 μB per formula unit (μ₀M = 1.086 T). The moments within atomic spheres, whose radii are about 0.4 of each atom's shortest bond and so grow with it, are Co 1.01, Mn 3.25, Sn −0.05 μB.", "This is the lowest state found from eight collinear starts. On the structure relaxed from parallel spins, rougher runs with fewer k-points give the states these energies in meV per Co or Mn atom, by the share of Mn–Mn pairs that are opposed: parallel, 0; half at 4.26 Å and 2/3 at 6.02 Å, +101; half at 4.26 Å and all at 6.02 Å, +122; 2/3 at 4.26 Å and none at 6.02 Å, +128. With each relaxed and with the full k-points, the best other state of short period lies 119 meV per Co or Mn atom higher. An order that turns over less often, as with two layers up and two down, or unevenly, as with one spin in four, lies closer to parallel spins, at +101 meV per Co or Mn atom in the rougher runs, but isn't counted as the best other state. The list leaves out further states, from +156 up.", "Band gap (BEEF-vdW): none, so it is a metal. The density of states at the Fermi level, averaged over about 0.1 eV, is 0.36 per eV per atom. Its spin polarisation is 62%, in favour of the majority spin. It isn't a half-metal: the minority spin has a gap of 0.45 eV, but the Fermi level lies 0.26 eV below it."]}, "run_times": {"this_calculation": ["VASP, BEEF-vdW single point, 11 runs (spin-polarised): from 18 s (4 atoms, 5×5×5 k-mesh, light settings) to 11 min (4 atoms, 432 k-points, light settings) on 16 vCPUs, summing to 34 min.", "VASP, BEEF-vdW single point (16 atoms, 108 k-points, spin-polarised, light settings): 2.9 min on 32 vCPUs (Intel Xeon).", "The learned potential PET-OMat, finite-difference Hessian to precondition DFT's relaxation, 8 runs: from 9 s to 13 s (both of those: 8 atoms) on 4 vCPUs, summing to 94 s.", "VASP, BEEF-vdW relaxation, 8 runs (spin-polarised): from 88 s (4 atoms, 7×7×7 k-mesh, 3 steps) to 23 min (8 atoms, 245 k-points, 8 steps) on 16 vCPUs, summing to 89 min.", "VASP, BEEF-vdW single point with band energies (4 atoms, 2,000 k-points, bands at 89 k-points, spin-polarised): 1.8 min on 16 vCPUs (Intel Xeon).", "Together these used 35 vCPU-hours."]}}